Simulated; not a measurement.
{"formula": "WMoTe2Se2", "space_group": "P-6m2", "property": "spin–orbit splittings at the band edges", "method": {"name": "r²SCAN with spin–orbit coupling", "program": "dft", "known_error": "In our tests on 11 semiconductors with no atom heavier than tellurium, r²SCAN's split-off energies were typically 5% under the measured ones (in Carrier and Wei, arXiv:cond-mat/0403409), while its gaps are usually too narrow, and its spin splittings have had only one test against measurement (Sakano et al., arXiv:1205.3005)."}, "notes": ["The bands, and so the gap, were made self-consistent with spin–orbit coupling, with no atom moved.", "The remaining notes are on the crystal's structure and ground state.", "Without spin–orbit coupling, a narrow gap in r²SCAN+rVV10 of a compound of Sb, Te, Hg or Tl can be too wide as well as too narrow.", "With spin–orbit coupling a gap in r²SCAN+rVV10 is usually too narrow, so it needn't be nearer the real one than the gap without."], "values": {"r²SCAN_gap_without_the_coupling_eV": 0.76, "r²SCAN_gap_with_the_coupling_eV": 0.63, "valence_top_at": "K", "conduction_bottom_at": "K", "valence_spin_splitting_meV": 180, "conduction_spin_splitting_meV": 25}, "structure": {"cell": {"a": 3.412, "c": 13.708}, "sites": [["W", "1a", 0, 0, 0], ["Mo", "1d", "1/3", "2/3", 0.5], ["Te", "2g", 0, 0, 0.3655], ["Se", "2h", "1/3", "2/3", 0.1187]], "relaxed_in": "r²SCAN+rVV10", "starting_structure": "a calculated one from the Alexandria database"}, "ground_state": {"method": "r²SCAN+rVV10", "program": "dft", "energy_above_hull_meV_per_atom": 35, "magnetic_order": "none"}, "notes_on_the_results": {"notes": ["Without the coupling, neither edge is a threefold level that lies clear of the other bands, so no split-off energy is given.", "Spins at the valence edge: the band's two branches lie 178 meV apart, with their spins along [0 0 1]. The edge is a valley away from the k-points at which time reversal makes them meet, so it has no linear coefficient.", "Spins at the conduction edge: the band's two branches lie 25 meV apart, with their spins along [0 0 1]. The edge is a valley away from the k-points at which time reversal makes them meet, so it has no linear coefficient."]}, "run_times": {"this_property": ["r²SCAN single point, 2 runs (6 atoms): 8 s (98 k-points) and 11 s (363 k-points) on 4 vCPUs (AMD EPYC).", "r²SCAN single point with band energies, 2 runs (6 atoms, 243 k-points): 10 s (bands at 18 k-points) and 21 s (bands at 98 k-points) on 4 vCPUs (AMD EPYC).", "r²SCAN+SOC single point with band energies (6 atoms, 128 k-points, with a search for the band edges over many further k-points): 16 s on 16 vCPUs (AMD EPYC).", "Together these used 7.6 vCPU-minutes."]}}